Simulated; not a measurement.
{"formula": "La4RhIr2", "space_group": "C2/m", "property": "Bader charges", "method": {"name": "r²SCAN, with Bader's analysis of the density", "program": "our DFT code", "known_error": "In our tests on over 100 crystals, our DFT code's and VASP's mean charges of an element differed by 0.01 e in the median, and by about 0.3 e at most, in perchlorates, where our DFT code's match a calculation with all the electrons."}, "notes": ["Sites are numbered by element in the order of the structure's list, and are given only where an element's atoms differ by 0.05 e or more.", "A Bader charge is not an oxidation state: in a salt it's usually smaller, and in an alloy it also counts how the atoms share the space.", "Our own script averages the atoms' charges, and gives any maximum of the density on a bond between two like atoms of a non-metal or metalloid to those atoms.", "Electrons between the atoms, as in an electride, count as an atom's unless the density has a maximum there.", "The values leave out spin–orbit coupling."], "structure": {"cell": {"a": 14.473, "b": 4.359, "c": 7.399, "beta": 120.85}, "sites": [["La", "4i", 0.1368, 0, 0.799], ["La", "4i", 0.3753, 0, 0.7059], ["Rh", "2a", 0, 0, 0], ["Ir", "4i", 0.2408, 0, 0.2404]], "relaxed_in": "r²SCAN", "starting_structure": "a calculated one from the Alexandria database"}, "values": {"mean_charges_e": {"La": 1.26, "Rh": -1.34, "Ir": -1.84}, "charges_of_unlike_sites_e": {"La1": 1.21, "La2": 1.3}, "mean_basin_volumes_Å3": {"La": 26.5, "Rh": 29.0, "Ir": 32.8}}, "ground_state": {"method": "r²SCAN", "program": "our DFT code", "energy_above_hull_meV_per_atom": 11, "magnetic_order": "none"}, "run_times": {"this_property": ["Our DFT code, r²SCAN single point with Bader charges (7 atoms, 480 k-points): 12 s on 16 vCPUs (AMD EPYC)."]}}